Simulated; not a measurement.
{"formula": "Hf2VMn3", "space_group": "R-3m", "property": "orbital make-up of the electronic states", "method": {"name": "r²SCAN, with Löwdin's projections of the states", "program": "our DFT code", "known_error": "In our tests on 61 crystals, our DFT code and VASP agreed within 0.05 eV on a centre and 1 point on a share nine times in ten, but another choice of orbitals often changes a share by 10 to 60% of itself, and typically moves a centre by 0.1 eV, or by 0.3 for an early metal's d and 0.7 for a metal's p."}, "notes": ["Our DFT code projects the states on free atoms' orbitals, made orthogonal by Löwdin's method, and our own script averages over energy, so counts and shares are approximate.", "A shell's centre is the mean energy of the middle 80% of its filled states, over all its element's atoms, and its marks are the means around their 10% and 90% points. Its count includes its share of the bonds, so a formally empty shell has one too.", "Energies are from the Fermi level, and states are counted down to −12 eV, or −17 for Hf 5d and V 3d. A shell may have gaps between its marks, so its centre is a mean and needn't be a level. Weight in a distant band can pull a mark far out, and the centre too.", "Densities of states are of both spins, and are converged to about 5%, except beside narrow peaks and in dips. Those at the Fermi level are averaged over about 0.1 eV, so beside a steep edge they take in its tail.", "The rest of the states lies in shells that aren't named, such as most elements' outer s, or in no orbital, as between the atoms. Most metals' empty p shells aren't projected on, so their neighbours' counts and shares take in part of that weight.", "These states are calculated without spin–orbit coupling, which would split Hf 5d.", "The remaining notes are on the crystal's structure and ground state.", "r²SCAN can give a metal moments that are too large, or that the real one lacks, and can choose the wrong order."], "values": {"filled_shells": {"Hf 5d": {"electrons_per_atom": 3.2, "centre_eV": -1.86, "lower_mark_eV": -3.9, "upper_mark_eV": -0.5}, "V 3d": {"electrons_per_atom": 3.9, "centre_eV": -1.81, "lower_mark_eV": -3.5, "upper_mark_eV": -0.7}, "Mn 3d": {"electrons_per_atom": 5.8, "centre_eV": -2.12, "lower_mark_eV": -3.6, "upper_mark_eV": -0.7}}, "states_at_the_fermi_level_per_eV_per_atom": 0.62, "mean_states_per_eV_per_atom_in_ranges_from_the_fermi_level": {"−1.5 to 0 eV": 1.32, "−0.3 to 0 eV": 0.65, "0 to 0.3 eV": 0.67, "0 to 1.5 eV": 0.81}, "shares_at_the_fermi_level_percent": {"Mn 3d": 54, "Hf 5d": 23, "V 3d": 8, "the rest": 14}, "states_at_the_fermi_level_per_eV_per_atom_of_its_element": {"Hf 5d": 0.42, "V 3d": 0.3, "Mn 3d": 0.67}}, "structure": {"cell": {"a": 5.231, "c": 11.986}, "sites": [["Hf", "6c", 0, 0, 0.3755], ["V", "3a", 0, 0, 0], ["Mn", "9d", 0.5, 0, 0.5]], "relaxed_in": "r²SCAN", "starting_structure": "a calculated one from the Alexandria database"}, "ground_state": {"method": "r²SCAN", "program": "our DFT code", "energy_above_hull_meV_per_atom": 1, "magnetic_order": "ferrimagnetic"}, "notes_on_the_results": {"notes": ["Within 1.5 eV of the Fermi level the density of states, per eV and atom and averaged over about 0.1 eV, is highest (1.90) at −0.90 eV. It stays above half of that from −2.98 to −0.43 eV, which reaches beyond those 1.5 eV. Within 1.5 eV of the Fermi level it is lowest (0.51) at +0.35 eV."]}, "run_times": {"this_property": ["Our DFT code, r²SCAN single point with density of states (6 atoms, 9×9×9 k-mesh, 16×16×16 k-mesh for the density of states, spin-polarised): 34 s on 16 vCPUs (AMD EPYC)."]}}